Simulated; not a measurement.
{"formula": "V5Te4", "space_group": "C2/m", "property": "phonon spectrum", "method": {"name": "harmonic phonons by finite displacements in r²SCAN", "program": "The DFT code for the forces and phonopy 4.13 for the interpolation, with our own scripts for the force constants and sums", "known_error": "In our tests on crystals that r²SCAN makes magnetic metals, the highest optical frequency at Γ, without any longitudinal shift, was typically 4% from the measured one and at worst 19% (12 crystals), but it gave a stable ferromagnet (hcp Co) a large imaginary mode in two programs."}, "notes": ["The force constants are from frozen waves at 6 distinct wavevectors, on a superlattice that is at least 8 Å across.", "The electrons are smeared by 0.15 eV, which weakens any anomaly that comes from the Fermi surface.", "On a superlattice under 10 Å across the displacements may be off by 5% or more, since it has few of the long waves on which they rest.", "The sums over the modes are given whether or not the crystal survives to each temperature, and leave out anharmonicity, thermal expansion, the electrons' part and the spins' part.", "The k-points can move a metal's low modes far: in our tests a denser mesh raised one by half in one metal, and made a large imaginary one real in another.", "An instability that the Fermi surface causes between the calculated wavevectors could be missed, as could a weak one to a uniform strain.", "The Debye temperature is that of a Debye spectrum with the same mean frequency, and can lie far from the usual one, which rests on the sound waves.", "The dispersion's lines are in the reciprocal axes of the conventional cell, and run from Γ up to the wave that doubles the primitive cell. A point with * is interpolated, which is least sure for the lowest branches, and can make a real mode imaginary. On a superlattice under 10 Å across, a low mode with * can be off by half or more, as one was in our test of HfVGe.", "Wavevectors q are in the reciprocal axes of the conventional cell.", "The values leave out spin–orbit coupling.", "The remaining notes are on the crystal's structure and ground state.", "r²SCAN can give a metal moments that are too large, or that the real one lacks, and can choose the wrong order.", "r²SCAN's large moments on V made several metals' volumes over 5% too large in our tests."], "caution": "Some of these results are doubtful; see the notes after them.", "values": {"has_imaginary_modes": false, "highest_frequency_cm-1": 284, "optical_frequencies_at_gamma_cm-1": [82, 94, 98, 106, 113, 118, 119, 127, 147, 159, 179, 180, 190, 192, 195, 207, 212, 214, 220, 224, 226, 234, 254, 277], "frequencies_at_zone_boundary_cm-1": {"q = (0, 0, 1/2)": [36, 40, 64, 74, 81, 107, 111, 114, 115, 116, 117, 145, 158, 163, 177, 185, 189, 205, 208, 212, 213, 217, 227, 230, 233, 256, 282], "q = (1, 0, 1/2)": [38, 44, 64, 71, 89, 100, 101, 107, 117, 119, 126, 136, 160, 163, 185, 190, 191, 201, 208, 214, 216, 222, 224, 225, 231, 258, 278], "q = (1, 0, 0)": [58, 62, 74, 84, 84, 96, 106, 110, 110, 114, 123, 134, 159, 160, 163, 184, 192, 208, 210, 214, 216, 217, 226, 230, 232, 259, 282], "q = (1/2, 1/2, 0)": [88, 95, 96, 101, 105, 108, 115, 115, 119, 123, 130, 131, 159, 174, 179, 185, 193, 197, 208, 216, 217, 223, 231, 235, 246, 263, 283], "q = (1/2, 1/2, 1/2)": [93, 93, 95, 100, 104, 108, 114, 118, 119, 123, 129, 131, 160, 173, 179, 184, 193, 196, 207, 217, 218, 221, 231, 236, 245, 262, 283]}, "dispersion_cm-1": {"(ζ, 0, 0)": {"ζ = 0": [0, 0, 0, 82, 94, 98, 106, 113, 118, 119, 127, 147, 159, 179, 180, 190, 192, 195, 207, 212, 214, 220, 224, 225, 234, 254, 277], "ζ = 1/2*": [40, 41, 58, 75, 91, 98, 102, 110, 117, 119, 127, 140, 159, 167, 174, 190, 190, 201, 208, 214, 215, 220, 224, 228, 232, 258, 280], "ζ = 1": [58, 62, 74, 84, 84, 96, 106, 110, 110, 114, 123, 134, 159, 160, 163, 184, 192, 208, 210, 214, 216, 217, 226, 230, 232, 259, 282]}, "(0, ζ, 0)": {"ζ = 0": [0, 0, 0, 82, 94, 98, 106, 113, 118, 119, 127, 147, 159, 179, 180, 190, 192, 195, 207, 212, 214, 220, 224, 225, 234, 254, 277], "ζ = 1/2*": [90, 93, 97, 101, 103, 111, 112, 116, 120, 120, 130, 131, 161, 173, 178, 185, 193, 196, 207, 214, 220, 222, 231, 235, 245, 263, 283], "ζ = 1": [58, 62, 74, 84, 84, 96, 106, 110, 110, 114, 123, 134, 159, 160, 163, 184, 192, 208, 210, 214, 216, 217, 226, 230, 232, 259, 282]}, "(0, 0, ζ)": {"ζ = 0": [0, 0, 0, 82, 94, 98, 106, 113, 118, 119, 127, 147, 159, 179, 180, 190, 192, 195, 207, 212, 214, 220, 224, 225, 234, 254, 277], "ζ = 1/4*": [21, 26, 47, 76, 89, 101, 108, 114, 117, 118, 124, 146, 159, 171, 178, 186, 192, 201, 208, 211, 215, 218, 225, 228, 233, 256, 280], "ζ = 1/2": [36, 40, 64, 74, 81, 107, 111, 114, 115, 116, 117, 145, 158, 163, 177, 185, 189, 205, 208, 212, 213, 217, 227, 230, 233, 256, 282]}}, "density_of_states": {"bin_width_cm-1": 20, "percent_of_modes": [0, 1, 2, 4, 10, 16, 10, 2, 9, 10, 12, 14, 3, 2, 3]}, "mean_frequency_cm-1": 163, "mean_frequency_by_element_cm-1": {"V": 200, "Te": 118}, "debye_temperature_of_the_mean_frequency_K": 313, "widest_gap_cm-1": 14, "branch_groups": [{"branches": 12, "range_cm-1": [0, 147], "kinetic_energy_percent": {"Te": 86, "V": 14}}, {"branches": 13, "range_cm-1": [158, 246], "kinetic_energy_percent": {"V": 88, "Te": 12}}, {"branches": 1, "range_cm-1": [254, 263], "kinetic_energy_percent": {"V": 93}}, {"branches": 1, "range_cm-1": [277, 284], "kinetic_energy_percent": {"V": 92}}], "zero_point_energy_meV_per_atom": 30.4, "vibrational_free_energy_meV_per_atom": {"50 K": 30, "100 K": 26, "200 K": 7, "298 K": -23, "600 K": -158, "1000 K": -396}, "vibrational_entropy_J_per_K_mol_atoms": {"50 K": 3.2, "100 K": 11.2, "200 K": 24.6, "298 K": 33.7, "600 K": 50.6, "1000 K": 63.3}, "isochoric_heat_capacity_J_per_K_mol_atoms": {"50 K": 7.0, "100 K": 16.0, "200 K": 22.0, "298 K": 23.5, "600 K": 24.6, "1000 K": 24.8}, "isochoric_specific_heat_at_298_K_J_per_g_K": 0.277, "mean_on_site_force_constant_N_per_m": {"V": 127, "Te": 118}, "rms_displacement_along_one_axis_at_298_K_Å": {"V": 0.08, "Te": 0.081}, "rms_displacement_along_one_axis_at_0_K_Å": {"V": 0.043, "Te": 0.036}, "rms_displacement_by_axis_at_298_K_Å": {"V": {"a": 0.083, "b": 0.076, "c": 0.084}, "Te": {"a": 0.081, "b": 0.08, "c": 0.083}}}, "structure": {"cell": {"a": 13.619, "b": 4.086, "c": 9.483, "beta": 131.37}, "sites": [["V", "2a", 0, 0, 0], ["V", "4i", 0.3179, 0, 0.7072], ["V", "4i", 0.4165, 0, 0.0709], ["Te", "4i", 0.0662, 0, 0.3487], ["Te", "4i", 0.2642, 0, 0.1874]], "relaxed_in": "r²SCAN", "starting_structure": "a calculated one from the Materials Project"}, "ground_state": {"method": "r²SCAN", "program": "dft", "energy_above_hull_meV_per_atom": 8, "magnetic_order": "antiferromagnetic"}, "notes_on_the_results": {"notes": ["The zone's boundary is listed only where a wave doubles the cell. The softest mode there has 66% of its kinetic energy on Te and 34% on V, and moves the atoms mostly along a.", "It's calculated as a metal, without LO–TO splitting, so if the real crystal has a gap, the top of each band of modes may be too low.", "The forces are those of its calculated antiferromagnetic order at 0 K.", "The remaining notes are on the crystal's structure and ground state.", "The crystal's relaxation began in space group I4/m with 9 atoms in the primitive cell, and didn't keep that symmetry.", "Learned potentials relaxed some other structures of this formula and put them higher, and DFT didn't calculate them, so one may still be lower.", "The ground state's bands, in r²SCAN, touch or overlap only slightly, and that functional can close a real gap."]}, "run_times": {"this_property": ["r²SCAN single point, 81 runs (spin-polarised): from 1.9 min (18 atoms, 192 k-points) to 37 min (36 atoms, 96 k-points) on 16 vCPUs, summing to 17 h.", "phonopy, phonon spectrum and thermal properties from given force constants (9 atoms): 2 s on 4 vCPUs (Intel Xeon).", "phonopy, phonon density of states from given force constants (9 atoms): 1 s on 4 vCPUs (Intel Xeon).", "phonopy, phonon dispersion from given force constants (9 atoms): 1 s on 4 vCPUs (Intel Xeon).", "Together these used 267 vCPU-hours."]}}